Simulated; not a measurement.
{"formula": "Sc2NiRh", "space_group": "P4/mmm", "property": "electric field gradients and quadrupole couplings", "method": {"name": "r²SCAN", "program": "our DFT code", "known_error": "In our tests on 74 crystals, 83 quadrupole couplings of various elements lay typically 10% from the measured ones, and within 25% four times in five, though small ones can be far off."}, "notes": ["The gradients are for atoms at rest. Vzz is the tensor's principal value of largest size. A coupling is the size of eQVzz/h, for the isotope's tabulated quadrupole moment Q (Stone, IAEA, INDC(NDS)-0833, 2021).", "The gradient at Ni is less sure than the known error says. In our repeats of gradients over 0.3 × 10²¹ V/m² that passed our other checks, our DFT code's and VASP's sizes differed by over a quarter at 17 of 48 sites of Ni and 12 of 44 of Ir, against 4% of all others."], "caution": "Some of these results are doubtful; see the notes after them.", "structure": {"cell": {"a": 3.167, "c": 6.415}, "sites": [["Sc", "2g", 0, 0, 0.2451], ["Ni", "1c", 0.5, 0.5, 0], ["Rh", "1d", 0.5, 0.5, 0.5]], "relaxed_in": "r²SCAN", "starting_structure": "a calculated one from the Alexandria database"}, "values": {"sites": {"Sc": {"Vzz_1e21_V_per_m2": -0.33, "asymmetry": 0.0, "Vzz_axis": "along c", "isotope": "45Sc", "quadrupole_coupling_size_MHz": 1.75, "highest_NQR_line_MHz": 0.375}, "Ni": {"Vzz_1e21_V_per_m2": 0.4, "asymmetry": 0.0, "isotope": "61Ni", "quadrupole_coupling_size_MHz": 1.58, "highest_NQR_line_MHz": 0.792}, "Rh": {"Vzz_1e21_V_per_m2": 2.2, "asymmetry": 0.0}}}, "ground_state": {"method": "r²SCAN", "program": "our DFT code", "energy_above_hull_meV_per_atom": 10, "magnetic_order": "none"}, "notes_on_the_results": {"notes": ["At Ni and Rh, a coarser mesh of k-points may change the gradient by up to a quarter, or by 0.04 × 10²¹ V/m² where it is small."]}, "run_times": {"this_property": ["Our DFT code, r²SCAN single point with electric field gradients (4 atoms, 15,000 k-points): 15 s on 16 vCPUs (AMD EPYC).", "Our DFT code, r²SCAN single point with electric field gradients (4 atoms, 5,832 k-points): 24 s on 4 vCPUs (AMD EPYC).", "Together these used 5.6 vCPU-minutes."]}}